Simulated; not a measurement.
{"formula": "La4FeZn", "space_group": "C2/c", "property": "relaxed structure and formation energy", "method": {"name": "r²SCAN", "program": "dft", "known_error": "On magnetic metals in our tests, it missed measured formation enthalpies by 0.08 eV per atom and volumes by 2% on average. Its competing phases and elements may have used any of our builds. Put on one zero, their energies agreed within 0.13 meV per atom in nine of ten, but about one magnetic run in fifty ended in another state."}, "notes": ["A learned potential took the relaxation's first steps, and DFT finished it. No distortion of lower symmetry was looked for, except any that an order of spins or orbitals brings, so the crystal may be unstable against one.", "The hull is built from a list of measured and predicted phases of these elements, in the same method. Most of those were relaxed by a learned potential and then loosely by DFT, which in a few left the potential's cell as it was.", "In our tests the cohesive energies of 22 transition metals missed by 0.4 eV per atom on average, and a compound carries its elements' errors in proportion.", "The states at the Fermi level are averaged over about 0.1 eV.", "A label such as La1 counts that element's sites, in the structure's order.", "Our list of phases has no other structure of this formula, so none was compared.", "r²SCAN puts the magnetic metals Cr, Fe and Co too low in energy beside many of their compounds, so one that has been made can seem unstable, most of all where that element is among its competing phases. In our tests, the formation energies of CoSb, Co₂P, Zr₂Co, HfCo₂, FeGe, FeSi and Cr₃Si lay about 0.1 to 0.2 eV per atom above measured ones, but those of Pt's alloys with Cr or Fe (CrPt₃, FePt, FePt₃ and Fe₃Pt) lay about as far below.", "r²SCAN can give a metal moments that are too large, or that the real one lacks, and can choose the wrong order."], "values": {"formation_energy_eV_per_atom": -0.01, "energy_above_hull_meV_per_atom": 111, "cohesive_energy_eV_per_atom": 3.65, "band_gap_eV": 0.0, "states_at_fermi_level_per_eV_per_atom": 0.95, "unenhanced_sommerfeld_coefficient_mJ_per_K2_per_mol_of_atoms": 2.23, "density_g_per_cm3": 6.28, "volume_Å3_per_atom": 29.85, "magnetic_order": "ferromagnetic", "kind_of_order_is_decided_in_this_method": true, "net_moment_μB_per_formula_unit": 0.86, "dimensions_of_bonding": 3, "is_polar": false, "nearest_neighbours_Å": {"La–Fe": 2.89, "La–Zn": 3.23}, "neighbours": {"La1": "2 Fe at 2.89 and 2.91 Å (69° apart), 2 Zn at 3.23 and 3.39 Å and 8 La at 3.40 to 4.01 Å", "La2": "2 Fe at 3.07 and 3.21 Å, 2 Zn at 3.26 and 3.27 Å and 8 La at 3.57 to 4.01 Å", "Fe": "8 La at 2.89 to 3.21 Å and 2 Fe at 3.27 Å", "Zn": "8 La at 3.23 to 3.39 Å"}, "lowest_mixture_of_other_formulas": [{"formula": "La2Zn", "space_group": "I4/mmm", "share_of_atoms": 0.5, "formation_energy_eV_per_atom": -0.242, "structure_is_by_analogy": true}, {"formula": "La", "share_of_atoms": 0.333}, {"formula": "Fe", "share_of_atoms": 0.167}], "energy_above_that_mixture_meV_per_atom": 111}, "structure": {"cell": {"a": 8.748, "b": 13.032, "c": 6.536, "beta": 105.96}, "sites": [["La", "8f", 0.1064, 0.1705, 0.0387], ["La", "8f", 0.2066, 0.4199, 0.4123], ["Fe", "4e", 0, 0.9996, 0.25], ["Zn", "4e", 0, 0.6266, 0.25]], "relaxed_in": "r²SCAN", "before_relaxation": {"source": "a calculated one from the Alexandria database", "space_group": "C2/c", "cell": {"a": 8.99, "b": 12.706, "c": 6.244, "beta": 106.82}, "sites": [["La", "8f", 0.1109, 0.1595, 0.0386], ["La", "8f", 0.2053, 0.4114, 0.4001], ["Fe", "4e", 0, 0.9967, 0.25], ["Zn", "4e", 0, 0.6214, 0.25]]}}, "notes_on_the_results": {"notes": ["The formation energy is relative to double hcp La, ferromagnetic bcc Fe and hcp Zn."]}, "run_times": {"relaxation_and_ground_state": ["The learned potential PET-OMat, first guess at the structure, which DFT may not use (12 atoms): 9 s on 4 vCPUs (AMD EPYC).", "r²SCAN single point (12 atoms, 30 k-points, spin-polarised): 36 s on 4 vCPUs (AMD EPYC).", "r²SCAN single point, 25 runs: from 11 s (12 atoms, 150 k-points, light settings) to 7.3 min (48 atoms, 80 k-points, spin-polarised) on 16 vCPUs (AMD EPYC), summing to 30 min.", "r²SCAN relaxation, 3 runs (spin-polarised): from 74 s (12 atoms, 135 k-points, 9 steps) to 4.0 min (48 atoms, 30 k-points, 5 steps) on 16 vCPUs (AMD EPYC), summing to 7.2 min.", "r²SCAN single point with band energies (12 atoms, 320 k-points, bands at 205 k-points, spin-polarised): 70 s on 16 vCPUs (AMD EPYC).", "Together these used 10 vCPU-hours."]}}